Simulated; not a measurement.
{"material": "Pnma GeSe(100) on Fm-3m PbSe(111)", "family": "junctions of semiconductors and insulators", "design": {"substrate": "PbSe", "film": "GeSe", "fit": 1}, "method": "One abrupt interface between two stoichiometric slabs in vacuum, at 0 K, with the film strained to the substrate. Indices are on the axes of each space group's standard setting. Each crystal was relaxed beforehand in r²SCAN+rVV10 in VASP. The learned potential PET-MAD ranked its faces and endings, and with D3 chose the arrangement, and but for magnetic metals and some other magnets set the film's thinning and inner displacements and each slab's far face, which DFT holds as they are. r²SCAN+rVV10 in our DFT code (PAW, 480 eV, dipole correction) relaxed up to 6 Å on each side of the interface, and the same atoms of each slab alone, for up to three pairs of endings. The values are those of the pair with the highest work of separation less the cost of its two cuts, which is the potential's less what the bare slabs gain in DFT. Band edges are those of the unstrained bulk crystals in HSE06, plus any spin–orbit shift, lined up by the atoms' potentials in each slab's middle, and followed to the interface along any field there. The spin–orbit shifts of PbSe are HSE06's own, on that build. They're how far the whole zone's edges move, against the mean potential, when the coupling is turned on. The spin–orbit shifts of GeSe are from r²SCAN in VASP.", "check_against_measurements": {"summary": "The valence offsets were compared with published measurements on 103 pairs, whatever face was measured, and the conduction offsets on 40, many of them derived from measured gaps. They were 0.91 and 0.93 eV off (root mean square). Half of the valence offsets were within 0.38 eV, but 19 missed by over 1 eV, and the worst by 3.9 eV. Sorted afterwards, those with a face that is said to be made neutral by a partly filled plane, or with a warning of a field, did no better than predicting no change, and those with a gap of over 6 eV were about 1.2 eV off. The work and the dipole are unchecked. About a fifth of the library was added after this comparison: most of its magnets, ordered alloys and semimetals, every crystal of over 24 atoms, and those with Pr, Nd or a noble gas.", "properties": {"valence offset": {"bar": "missed, with a mean error in a change of 0.92 eV, against a bar of 0.35 and 1.76 for predicting no change", "least_change_taken_as_resolved": "0.95 eV"}, "conduction offset": {"bar": "missed, with a mean error in a change of 0.70 eV, against a bar of 0.35 and 1.42 for predicting no change", "least_change_taken_as_resolved": "0.95 eV"}}}, "known_limit": "Our DFT code often warns that a k-mesh, which is shifted off Γ, lacks the crystal's symmetry. For 107 bulk crystals with that warning, the HSE06 gaps were within 0.1 eV of VASP's. Its effect on the slabs is untested.", "warnings": ["Nothing tests how far the two crystals would react in time, or whether this interface could be grown. Other faces, endings or oxygen contents can give very different values."], "caution": "Some of these results are doubtful; see the notes after them.", "substrate": {"formula": "PbSe", "space_group": "Fm-3m", "lattice_lengths_A": [6.145, 6.145, 6.145], "face": "(111)", "cells_in_the_ending": 2, "outer_planes_before_relaxing": "Pb, Se₂ at 1.8 Å", "on_the_relaxed_bare_face": "each element's outermost atom lies at a depth of 0.0 Å for Pb and 1.3 Å for Se", "hse06_gap_eV": 0.15, "r2scan_rvv10_gap_without_spin_orbit_coupling_eV": 0.57, "spin_orbit_coupling_included": true, "bare_ionisation_energy_eV": 4.08, "bare_electron_affinity_eV": 3.92}, "film": {"formula": "GeSe", "space_group": "Pnma", "lattice_lengths_A": [10.904, 3.785, 4.571], "face": "(100)", "cells_in_the_ending": 1, "outer_planes_before_relaxing": "GeSe, GeSe at 2.6 Å", "on_the_relaxed_bare_face": "each element's outermost atom lies at a depth of 0.0 Å for Ge and 0.2 Å for Se", "note": "The lattice lengths are the unstrained crystal's, and the bare levels the strained film's.", "hse06_gap_eV": 1.33, "r2scan_rvv10_gap_without_spin_orbit_coupling_eV": 1.04, "spin_orbit_coupling_included": true, "bare_ionisation_energy_eV": 4.85, "bare_electron_affinity_eV": 3.52}, "fit": "2 cells of GeSe(100) on 2 of PbSe(111), with [001] along [1-10], in 32.7 Å² and 68 atoms; the film is strained by −0.6% and −4.9% in the plane and +1.4% along its normal", "values": {"valence_offset_eV": -0.75, "conduction_offset_eV": 0.43, "work_of_separation_J_per_m2": 0.37, "shortest_distance_across_A": 3.31, "interface_dipole_eV": 0.02, "alignment": "straddling (type I), with the lower conduction edge in PbSe and the higher valence edge in PbSe"}, "standard_errors": {}, "definitions": {"valence_offset_eV": "The film's valence edge less the substrate's.", "conduction_offset_eV": "The film's conduction edge less the substrate's.", "work_of_separation_J_per_m2": "The energy to part the interface into two relaxed slabs, with the film still strained.", "shortest_distance_across_A": "The shortest distance between an atom of the substrate and one of the film.", "interface_dipole_eV": "How far joining raises the film's levels against the substrate's, from where a common vacuum level puts them."}, "search": ["the learned potential PET-MAD, with D3's dispersion, relaxed 32 placings, and has a work of separation of 0.40 J/m² for this one", "PbSe(111) is made neutral by a partly filled outer plane, and ends, before relaxing and in 2 cells of its face, in Pb, Se₂ at 1.8 Å", "GeSe ends, before relaxing and in one cell of its face, in GeSe, GeSe at 2.6 Å"], "other_endings": [], "bonding": "shortest distance across 3.31 Å (Ge–Pb, the film's atom first); contacts within 1.17 times their covalent radii and 0.7 Å of both atoms' shortest: none", "structure": {"cell_A": [[-2.173, 3.763, 0.0], [-6.518, -3.763, 0.0], [0.0, 0.0, 67.2]], "symbols": "Pb Se Se Pb Pb Se Se Pb Pb Se Se Pb Pb Se Se Pb Pb Se Se Pb Pb Se Se Pb Pb Se Se Pb Ge Se Se Ge Ge Se Se Ge Ge Se Se Ge Ge Se Se Ge Ge Se Se Ge Ge Se Se Ge Ge Se Se Ge Ge Se Se Ge Ge Se Se Ge Ge Se Se Ge", "substrate_atoms": 28, "positions_from_the_learned_potential_A": [[-4.45, 2.45, 7.69], [-4.28, -2.46, 9.19], [-2.26, 1.2, 9.07], [-2.18, 3.75, 11.01], [-4.4, -0.03, 10.87], [-2.12, -1.22, 12.76], [-6.57, -1.28, 12.7], [-4.35, -2.51, 14.51], [-2.17, 1.25, 14.51], [-0.0, -0.0, 16.28], [-4.35, -0.0, 16.28], [-2.17, -1.25, 18.05], [-6.52, -1.25, 18.05], [-4.35, -2.51, 19.83], [-2.17, 1.25, 19.83], [-0.0, -0.0, 21.6], [-4.35, -0.0, 21.6], [-2.17, -1.25, 23.37], [-6.52, -1.25, 23.37], [-4.35, -2.51, 25.15], [-2.17, 1.25, 25.15], [-6.48, -3.74, 26.9], [-4.39, -0.03, 26.85], [-4.28, 2.53, 28.77], [-6.52, -1.28, 28.68], [-6.47, 1.28, 30.48], [-2.18, 1.24, 30.41], [-4.24, 0.02, 31.87], [-6.87, -3.12, 59.51], [-6.1, -0.69, 59.34], [-6.65, -3.5, 57.0], [-6.34, -0.28, 56.83], [-7.44, -2.04, 53.92], [-4.96, -2.58, 53.68], [-7.68, -1.64, 51.39], [-6.89, 0.78, 51.15], [-6.83, -3.12, 48.39], [-6.05, -0.71, 48.15], [-6.59, -3.53, 45.87], [-6.28, -0.3, 45.62], [-7.44, -2.04, 42.87], [-4.96, -2.58, 42.62], [-7.68, -1.64, 40.34], [-6.89, 0.78, 40.09], [-0.4, 0.58, 37.19], [-6.16, -0.74, 36.97], [-0.19, 0.2, 34.64], [-6.41, -0.36, 34.47], [-3.61, -1.23, 59.51], [-2.84, 1.2, 59.34], [-3.39, -1.62, 57.0], [-3.08, 1.6, 56.83], [-4.18, -0.16, 53.92], [-1.7, -0.7, 53.68], [-4.42, 0.24, 51.39], [-3.64, 2.66, 51.15], [-3.57, -1.24, 48.39], [-2.79, 1.18, 48.15], [-3.33, -1.64, 45.87], [-3.02, 1.58, 45.62], [-4.18, -0.16, 42.87], [-1.7, -0.7, 42.62], [-4.42, 0.24, 40.34], [-3.64, 2.66, 40.09], [-3.69, -1.28, 37.25], [-2.89, 1.14, 37.02], [-3.42, -1.71, 34.72], [-3.1, 1.54, 34.52]], "relaxed_positions_A": [[-4.45, 2.45, 7.69], [-4.28, -2.46, 9.19], [-2.26, 1.2, 9.07], [-2.18, 3.75, 11.01], [-4.4, -0.03, 10.87], [-2.12, -1.22, 12.76], [-6.57, -1.28, 12.7], [-4.35, -2.51, 14.51], [-2.17, 1.25, 14.51], [0.0, 0.0, 16.28], [-4.35, 0.0, 16.28], [-2.17, -1.25, 18.05], [-6.52, -1.25, 18.05], [-4.35, -2.51, 19.83], [-2.17, 1.25, 19.83], [0.0, 0.0, 21.6], [-4.35, 0.0, 21.6], [-2.17, -1.25, 23.37], [-6.52, -1.25, 23.37], [-4.35, -2.51, 25.15], [-2.17, 1.25, 25.15], [-6.51, -3.76, 26.94], [-4.38, -0.02, 26.9], [-4.27, 2.54, 28.78], [-6.51, -1.27, 28.62], [-6.53, 1.24, 30.52], [-2.18, 1.24, 30.47], [-4.26, 0.01, 31.83], [-6.96, -3.13, 59.41], [-6.19, -0.7, 59.24], [-6.74, -3.51, 56.91], [-6.43, -0.3, 56.74], [-7.53, -2.06, 53.83], [-5.05, -2.59, 53.58], [-7.77, -1.65, 51.3], [-6.98, 0.77, 51.06], [-6.92, -3.13, 48.3], [-6.14, -0.72, 48.06], [-6.68, -3.54, 45.77], [-6.37, -0.31, 45.53], [-7.53, -2.06, 42.77], [-5.05, -2.59, 42.53], [-7.77, -1.65, 40.24], [-6.98, 0.77, 40.0], [-0.37, 0.59, 37.15], [-6.14, -0.73, 36.96], [-0.17, 0.22, 34.62], [-6.37, -0.34, 34.46], [-3.7, -1.25, 59.41], [-2.93, 1.18, 59.24], [-3.48, -1.63, 56.91], [-3.17, 1.58, 56.74], [-4.27, -0.18, 53.83], [-1.79, -0.71, 53.58], [-4.51, 0.23, 51.3], [-3.73, 2.65, 51.06], [-3.66, -1.25, 48.3], [-2.88, 1.16, 48.06], [-3.42, -1.66, 45.77], [-3.12, 1.57, 45.53], [-4.27, -0.18, 42.77], [-1.79, -0.71, 42.53], [-4.51, 0.23, 40.24], [-3.73, 2.65, 40.0], [-3.66, -1.27, 37.22], [-2.87, 1.15, 37.0], [-3.4, -1.68, 34.71], [-3.07, 1.55, 34.51]], "largest_force_eV_per_A": 0.034}, "notes_on_the_results": {"warnings": ["PbSe's bare levels, and so the dipole, are those of its partly filled plane, and may be far from a real surface's. So may the line-up, where the crystals hardly bond.", "Spin–orbit coupling may close or invert PbSe's gap, so its edges may be out by a few tenths of an eV.", "The calculated cell of GeSe differs in shape from its measured one by over 5%, so the fit and the strains may not be the real crystal's.", "The comparison with measurements had no search of the whole zone, and took every spin–orbit shift from r²SCAN, so it doesn't test how the edges of PbSe are found here."]}, "run_times": ["structure search with the learned potential PET-MAD and D3 (68 atoms): 113 s on 16 vCPUs (AMD EPYC).", "r²SCAN+rVV10 potentials and edges of a bulk crystal in our DFT code, 2 runs (2 to 8 atoms): 4 to 7 s each on 16 vCPUs (AMD EPYC).", "HSE06 band edges of a bulk crystal in our DFT code, 2 runs (2 to 8 atoms): 6 to 10 s each on 16 vCPUs (AMD EPYC).", "r²SCAN+rVV10 relaxation of a slab in our DFT code, 3 runs (28 to 68 atoms): 45 to 231 s each on 16 vCPUs (AMD EPYC).", "r²SCAN+rVV10 single point of a slab in our DFT code, 3 runs (28 to 68 atoms): 45 to 209 s each on 16 vCPUs (AMD EPYC).", "HSE06 band edges of PbSe, at listed points and over the zone, in our DFT code (2 atoms): 9 s on 16 vCPUs (Intel Xeon).", "HSE06 band edges of PbSe over the zone, without and with spin–orbit coupling, each started from r²SCAN, in our DFT code (2 atoms): 41 s on 16 vCPUs (Intel Xeon).", "HSE06 band edges of GeSe, at listed points and over the zone, in our DFT code (8 atoms): 22 s on 16 vCPUs (Intel Xeon)."]}